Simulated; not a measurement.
{"formula": "Rb2Zn3F8", "space_group": "C2/m", "property": "refractive index and optical absorption", "method": {"name": "r²SCAN by independent particles, moved to HSE06's gap, without excitons, local fields, phonons or spin–orbit coupling", "program": "dft", "known_error": "In our tests on 54 crystals with direct gaps over 1.2 eV, it missed the refractive index measured below the gap by 3% on average, while Abbe numbers were about a quarter too high, and absorption near the edge was often only half the measured."}, "notes": ["The onsets rest on HSE06's gap, which is too narrow in such halides, and leave out excitons, which lower a real edge and so take back part of that error. In our tests on five, that gap lay from 1.5 eV under the measured edge of absorption to 0.3 above it.", "The remaining notes are on the crystal's structure and ground state.", "The gap of a halide in r²SCAN is typically 25 to 35% too narrow, by our tests."], "structure": {"cell": {"a": 13.019, "b": 6.348, "c": 5.39, "beta": 108.61}, "sites": [["Rb", "4i", 0.2744, 0, 0.8271], ["Zn", "2a", 0, 0, 0], ["Zn", "4h", 0, 0.2591, 0.5], ["F", "4i", 0.0869, 0, 0.399], ["F", "4i", 0.4017, 0, 0.5201], ["F", "8j", 0.0852, 0.2168, 0.8765]], "relaxed_in": "r²SCAN", "starting_structure": "a calculated one from the Alexandria database"}, "values": {"refractive_index_at_long_wavelengths": 1.43, "electronic_permittivity": 2.05, "refractive_index_at_589_nm": 1.44, "birefringence_at_long_wavelengths": 0.009, "birefringence_at_589_nm": 0.01, "abbe_number": 92, "onset_of_direct_absorption_at_1_per_μm_eV": 7.57, "onset_above_band_gap_eV": 1.02, "onset_of_direct_absorption_at_10_per_μm_eV": 8.47, "direct_absorption_at_589_nm_per_μm": 0, "efficiency_of_an_ideal_solar_cell_0.5_μm_thick_by_direct_absorption_percent": 0.0}, "ground_state": {"method": "r²SCAN", "program": "dft", "energy_above_hull_meV_per_atom": 49, "magnetic_order": "none"}, "notes_on_the_results": {"notes": ["Every transition is moved up by 1.71 eV, which makes the least direct gap 6.76 eV, as in HSE06. The band gap in HSE06 is 6.55 eV, and without phonons nothing is absorbed between the two.", "The transition across r²SCAN's least direct gap, at Γ, is forbidden or nearly so: its Kane energy 2|p|²/m is under 0.01 eV. The first transition at that point whose mean Kane energy is 1 eV or more lies 1.24 eV higher.", "Direct absorption that is under 1 per μm, but can still matter in a thick piece, begins at the least direct gap of 6.76 eV.", "Some polarisation reaches 1 per μm at 7.29 eV, and at 7.82 eV all of them do, a spread of 0.52 eV. The first polarisation lies along b and the last perpendicular to the bc plane, 90° apart.", "Up to 14 eV, the mean ε₂, smoothed by 0.1 eV, has peaks of 0.97 at 9.8 eV and 1.2 at 13.2 eV."]}, "run_times": {"this_property": ["HSE06 single point with band energies (13 atoms, 30 k-points, bands at 5 k-points): 16 s on 16 vCPUs (Intel Xeon).", "r²SCAN single point with independent-particle optics (13 atoms, 84 k-points, 42-point k-mesh for the optics, 99 bands, k·p interpolation between the k-points): 70 s on 4 vCPUs (Intel Xeon).", "r²SCAN single point with independent-particle optics (13 atoms, 84 k-points, 1 k-point for the optics, 27 empty bands): 24 s on 4 vCPUs (Intel Xeon).", "Together these used 11 vCPU-minutes."]}}